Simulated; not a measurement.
{"formula": "ZnO", "space_group": "P6_3mc", "property": "the gap's shift by zero-point motion and by warming, and its slope", "method": {"name": "the gap with temperature, starting from the crystal as relaxed in r²SCAN", "program": "VASP 6.6.1; our DFT code; the learned potential PET-OMAD; the learned potential PET-MAD", "settings": {"functional": "r2SCAN"}, "run_in": "r²SCAN", "by_quantity": ["band gap: r²SCAN's gap plus its shift to 300 K, by r²SCAN's harmonic phonons, and in part a learned potential's expansion of a structure that it relaxed and DFT didn't", "slope of the gap with temperature, zero-point shift of the gap: r²SCAN's harmonic phonons, and in part a learned potential's expansion of a structure that it relaxed and DFT didn't"], "in_general": "Second-order perturbation theory (Allen, Heine and Cardona, non-adiabatic) shifts the ground state's band edges by PBEsol's or r²SCAN's harmonic phonons, corrected for long polar waves. Thermal expansion comes from a learned potential, which relaxes the crystal itself, and its effect from the ground state's method. Anharmonicity, spin–orbit coupling and excitons are omitted. PBE's zero-point shifts mostly lie within 25% of measured ones (Miglio and others, 2020), and slopes are usually too gentle. A run that names no functional takes r²SCAN where the tool allows that for the crystal, and otherwise PBEsol. In our tests on 15 crystals, r²SCAN's zero-point shifts were 40% over measured ones at the median. PBEsol's shifts are ABINIT's or Quantum ESPRESSO 7.5's, with our own pseudopotentials. r²SCAN's are VASP's, from displaced supercells. Our scripts join the sums and work out α, the expansion, supercells' force constants and, outside ABINIT, the longest waves."}, "caution": "Some of these results are doubtful; see the notes after them.", "values": {"zero-point_shift_of_the_gap_with_r²SCAN's_phonons_in_meV": -228, "shift_of_the_gap_at_300_K_from_the_static_crystal's_with_r²SCAN's_phonons_in_meV": -300, "change_of_the_gap_with_temperature_near_300_K_with_r²SCAN's_phonons_in_meV/K": -0.403, "change_of_the_gap_with_temperature_near_300_K_at_a_fixed_lattice_with_r²SCAN's_phonons_in_meV/K": -0.383, "zero-point_shift_of_the_gap_at_a_fixed_lattice_with_r²SCAN's_phonons_in_meV": -217, "shift_of_the_gap_at_300_K_at_a_fixed_lattice_with_r²SCAN's_phonons_in_meV": -287, "band_gap_at_300_K_with_r²SCAN's_phonons_in_eV": 0.94, "Fröhlich_coupling_α_of_the_more_strongly_coupled_carrier_with_r²SCAN's_phonons": 2.0}, "structure": {"cell": {"a": 3.236, "c": 5.21}, "sites": [["Zn", "2b", "1/3", "2/3", 0], ["O", "2b", "1/3", "2/3", 0.3798]], "relaxed_in": "r²SCAN", "starting_structure": "a measured one from the Crystallography Open Database"}, "notes_on_the_results": {"notes": ["The gap with temperature, by the non-adiabatic theory of Allen, Heine and Cardona in VASP, with r²SCAN's electrons and harmonic phonons in the ground state's own cell. Between the ground state's band edges this calculation has a gap of 1.23 eV.", "At a fixed lattice, zero-point motion moves the valence edge (at Γ) by +141 meV and the conduction edge (at Γ) by −77, and so the gap by −217. At 300 K these are +178, −109 and −287 meV.", "For comparison, the long-range field of polar phonons alone would bind a hole by 139 meV (α = 2, with ⟨√m⟩² = 1.5 electron masses), and an electron by 51 meV (α = 0.73, with ⟨√m⟩² = 0.2 electron masses). That is Fröhlich's αħω, with ε∞ = 4.4, ε₀ = 9.0 and a mean polar phonon of 70 meV. The Born charges and ε∞ are by perturbation theory in our DFT code, with r²SCAN.", "The phonons' mean energy is 40 meV. The atoms' root mean square displacements along one axis at 0 and 300 K are, in pm: O 5.4 and 8.7; Zn 4.3 and 9.0.", "The thermal expansion is by the quasi-harmonic approximation to first order, in the learned potential PET-OMAD, on a structure that the potential relaxed and DFT didn't. Put on the ground state's own cell, it changes the volume by +0.74% at 0 K and +0.85% at 300 K, by which temperature it has changed a by +0.28% and c by +0.29%. In r²SCAN that moves the gap by −11 and −13 meV, with a slope of −0.020 meV/K near 300 K. A second learned potential, PET-MAD, gives its own expansion, likewise of a structure that it relaxed, by which the gap in r²SCAN moves by −10 and −11 meV, with a slope of −0.016 meV/K. Such potentials' expansions are typically 10 to 20% off measurement, and they often err on which axis expands more.", "In all, the gap lies −228 meV from the static crystal's at 0 K, and −300 meV at 300 K. Near 300 K it changes by −0.403 meV/K: −0.383 by vibrations and −0.020 by expansion. With r²SCAN's static gap of 1.24 eV, that leaves 0.94 eV at 300 K.", "The phonons were calculated in one supercell, of 72 atoms and with one wave vector for its electrons, and interpolated to a mesh of 34×34×22, with a correction for longer polar waves. Halving that mesh moves the shifts at 0 and 300 K by 11 and 0 meV, and the slope by 0.04 meV/K. The sum's broadening, of 20 meV, makes the polar phonons' part of the slope a tenth or two too steep. The interpolation has the atoms' dipoles but not their quadrupoles, which overstates the piezoelectric coupling to sound, and can steepen the gap's fall by a few hundredths of a meV/K."], "on_the_method": {"caveats": ["A second learned potential, PET-MAD, gives its own expansion, likewise of a structure that it relaxed, by which the gap in r²SCAN moves by −10 and −11 meV, with a slope of −0.016 meV/K. Such potentials' expansions are typically 10 to 20% off measurement, and they often err on which axis expands more."]}}, "run_times": {"this_calculation": ["Our DFT code, r²SCAN single point, 8 runs (4 atoms): from 3 s (600 k-points) to 10 s (1,008 k-points) on 4 vCPUs (Intel Xeon), summing to 51 s.", "Our DFT code, r²SCAN DFPT permittivity and Born charges with their ground state (4 atoms, 600 k-points, 1,568-point k-mesh for the field's response in a reduced basis): 1.7 min on 4 vCPUs (Intel Xeon).", "The learned potential PET-OMAD, relaxation, and quasi-harmonic phonons in supercells (4-atom unit cell): 55 s on 4 vCPUs (AMD EPYC).", "Our DFT code, r²SCAN single point with band energies, 7 runs (4 atoms, 245 k-points, bands at 60 k-points): 3 to 9 s each on 4 vCPUs (Intel Xeon), summing to 47 s.", "The learned potential PET-MAD, relaxation, and quasi-harmonic phonons in supercells (4-atom unit cell): 71 s on 4 vCPUs (AMD EPYC)."]}}